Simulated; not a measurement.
{"formula": "KGe2Se4", "space_group": "Cm", "property": "refractive index and optical absorption", "method": {"name": "r²SCAN+rVV10 by independent particles, moved to HSE06's gap, without excitons, local fields, phonons or spin–orbit coupling", "program": "dft", "known_error": "In our tests on 54 crystals with direct gaps over 1.2 eV, it missed the refractive index measured below the gap by 3% on average, while Abbe numbers were about a quarter too high, and absorption near the edge was often only half the measured."}, "notes": ["The onsets share the error of HSE06's gap. In our tests on 150 semiconductors to which it gave 1 to 4 eV, HSE06 missed the measured gap by 0.3 eV on average, and was up to about 1 eV too narrow in ionic ones.", "Coordinates of k are in the reciprocal axes of the conventional cell.", "The remaining notes are on the crystal's structure and ground state.", "The gap in r²SCAN+rVV10 is typically 20 to 30% too narrow, by our tests."], "caution": "Some of these results are doubtful; see the notes after them.", "values": {"refractive_index_at_long_wavelengths": 2.47, "electronic_permittivity": 6.09, "refractive_index_at_589_nm": 2.69, "refractive_index_at_589_nm_by_polarisation": {"at 31° from a": 2.61, "at 25° from c": 2.69, "along b": 2.77}, "birefringence_at_long_wavelengths": 0.11, "birefringence_at_589_nm": 0.159, "abbe_number": null, "onset_of_direct_absorption_at_1_per_μm_eV": 2.58, "onset_above_band_gap_eV": 0.31, "onset_of_direct_absorption_at_10_per_μm_eV": 3.03, "direct_absorption_at_589_nm_per_μm": 0, "efficiency_of_an_ideal_solar_cell_0.5_μm_thick_by_direct_absorption_percent": 10.0}, "structure": {"cell": {"a": 6.335, "b": 18.186, "c": 7.015, "beta": 96.3}, "sites": [["K", "4b", 0, 0.1533, 0], ["Ge", "2a", 0.4199, 0, 0.57], ["Ge", "2a", 0.4943, 0, 0.0823], ["Ge", "4b", 0.4963, 0.1902, 0.4014], ["Se", "2a", 0.1968, 0, 0.2843], ["Se", "2a", 0.1997, 0, 0.8159], ["Se", "4b", 0.008, 0.3348, 0.0822], ["Se", "4b", 0.1503, 0.196, 0.5133], ["Se", "4b", 0.1744, 0.4031, 0.5974]], "relaxed_in": "r²SCAN+rVV10", "starting_structure": "a guess, made by putting other elements into another crystal's structure, and relaxing or resizing it with learned potentials"}, "ground_state": {"method": "r²SCAN+rVV10", "program": "dft", "energy_above_hull_meV_per_atom": 0, "magnetic_order": "none"}, "notes_on_the_results": {"notes": ["Every transition is moved up by 0.54 eV, which makes the least direct gap 2.48 eV, as in HSE06. The band gap in HSE06 is 2.27 eV, and without phonons nothing is absorbed between the two.", "The transition across r²SCAN+rVV10's least direct gap, at a point near k = (0.41, 0, 0.01), is weak: its Kane energy 2|p|²/m is 0.09 eV, as a mean over polarisations. The first transition at that point whose mean Kane energy is 1 eV or more lies 1.10 eV higher.", "Some polarisation reaches 1 per μm at 2.53 eV, and at 2.61 eV all of them do, a spread of 0.09 eV. The first polarisation lies perpendicular to the bc plane and the last along b, 90° apart.", "Up to 9 eV, the mean ε₂, smoothed by 0.1 eV, has peaks of 7.5 at 4.1 eV and 8.8 at 5.9 eV.", "The mean index rises by 0.2985 from 656 to 486 nm, for an Abbe number of 5.7, which doesn't count, since the crystal absorbs at or near those wavelengths.", "Sunlight (AM1.5G) offers 9.4 mA/cm² above the band gap of 2.27 eV, of which a film 500 nm thick on a mirror, with no reflection at its front, absorbs 5.5 by direct transitions. With only the radiative loss of a perfect absorber with that gap, a film's efficiency would be 10.0%.", "Spin–orbit coupling, which is left out, narrows the band gap by 0.07 eV, and may move the onsets by as much.", "The remaining notes are on the crystal's structure and ground state.", "Learned potentials relaxed some other structures of this formula and put them higher, and DFT didn't calculate them, so one may still be lower."]}, "run_times": {"this_property": ["HSE06 single point with band energies (14 atoms, 36 k-points, bands at 7 k-points): 89 s on 16 vCPUs (Intel Xeon).", "r²SCAN+rVV10 single point with independent-particle optics (14 atoms, 48 k-points, 24-point k-mesh for the optics, 173 bands, k·p interpolation between the k-points): 4.4 min on 4 vCPUs (Intel Xeon).", "r²SCAN+rVV10 single point with independent-particle optics (14 atoms, 48 k-points, 1 k-point for the optics, 27 empty bands): 3.0 min on 4 vCPUs (Intel Xeon).", "Together these used 53 vCPU-minutes."]}}